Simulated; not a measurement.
{"formula": "AgCrZrS4", "space_group": "P2/m", "property": "lattice thermal conductivity", "of": {"temperature_K": 300}, "method": {"name": "the phonons' Boltzmann equation with three-phonon, four-phonon and isotope scattering but none by spins, and wave-like tunnelling between branches, on forces from r²SCAN", "program": "The DFT code, phono3py 4.13 and FourPhonon 1.3, with our own scripts for the force constants", "known_error": "In our test of r²SCAN near 300 K on 7 crystals with such strongly damped phonons, it was typically a factor of 1.4 from the measured value, and mostly too low. None of those was a metal or a magnet, or held hydrogen."}, "notes": ["The crystal is taken as perfectly ordered, and any mixing of its elements on one kind of site, as in a solid solution, would usually lower the conductivity, and greatly if their masses differ widely.", "The conductivity is a mean over directions, for the perfect lattice as it is at 0 K, whether or not that survives to this temperature.", "The force constants were fitted to the forces in 100 randomly displaced supercells, with Born charges found by perturbation theory with PBEsol+U, on the crystal as relaxed in that, with a U of 2.8 eV on Cr.", "The forces are those of the antiferromagnetic state that was calculated, at 0 K. Heat that the spins carry is left out, and so is their scattering of phonons. That scattering would lower the lattice's part, above all where the spins are disordered. In our test at 300 K, MnF₂, MnO and MnTe, and NiO and Fe₂O₃ with a U, came out at 0.7 to 1.4 times their measured conductivities, but Cr₂O₃ at 3.4 times.", "The strongest bonds set the cubic forces' share, which says little of a loosely held atom.", "The carriers' medians are weighted by the heat that each mode carries, and that of the free path needn't be the product of the other two. These medians follow whichever modes still carry the heat, so more scattering can raise them.", "The carriers' speed along a direction is only its part that way, and the figures that name no direction are of the mean.", "Branches are counted from the lowest at each wavevector.", "The phonons' mesh has 1,683 wavevectors, and a listed mode's share of the heat is that of all its equivalent wavevectors together. The modes nearest Γ also stand for the longer waves that the mesh misses, so their shares, and those of the lowest frequencies, depend on the mesh. The four-phonon rates are sampled at random, so the lifetime and share of a mode that is scattered mostly that way can be far off.", "Tunnelling between branches is in the conductivity, and is left out of the shares of the heat and of the medians.", "An element's sites are numbered in the order in which the structure lists them.", "The heat capacity and the diffusivity too are the vibrations' alone.", "Wavevectors q are in the reciprocal axes of the conventional cell.", "The remaining notes are on the crystal's structure and ground state.", "r²SCAN can choose the wrong magnetic order, or give one to a crystal that really has none."], "caution": "Some of these results are doubtful; see the notes after them.", "values": {"conductivity_W_per_m_K": 1.3, "conductivity_by_axis_W_per_m_K": {"a": 1.1, "b": 2.3, "c": 0.47}, "isotopically_pure_conductivity_W_per_m_K": 1.3, "conductivity_in_100_nm_grains_W_per_m_K": 1.2, "conductivity_by_axis_within_one_100_nm_grain_W_per_m_K": {"a": 1.0, "b": 2.2, "c": 0.43}, "frequency_below_which_heat_is_carried_in_100_nm_grains_cm-1": {"50%": 126, "90%": 256}, "percent_of_heat_by_the_lowest_three_branches_in_100_nm_grains": 24, "lattice_thermal_diffusivity_mm2_per_s": 0.7, "isochoric_heat_capacity_MJ_per_m3_K": 1.84, "heat_carriers": {"median_free_path_nm": 3.0, "median_speed_km_per_s": 2.4, "median_lifetime_ps": 1.3, "percent_of_heat_capacity_that_carries_half_the_heat": 5.5}, "heat_carriers_along_the_best_direction": {"median_speed_km_per_s": 2.4, "median_lifetime_ps": 1.2, "percent_of_heat_capacity_that_carries_half_the_heat": 3.6}, "heat_carriers_along_the_worst_direction": {"median_speed_km_per_s": 1.2, "median_lifetime_ps": 1.7, "percent_of_heat_capacity_that_carries_half_the_heat": 0.98}, "frequency_below_which_heat_is_carried_cm-1": {"50%": 118, "90%": 253}, "percent_of_heat_by_frequency_cm-1": {"0 to 50": 23, "50 to 100": 20, "100 to 150": 23, "150 to 200": 18, "200 to 250": 6, "250 to 300": 6, "over 300": 4}, "percent_of_heat_by_branch": {"1": 6, "2": 11, "3": 10, "4": 8, "5": 9, "6": 5, "7 to 21": 51}, "modes_that_carry_the_most_heat": [{"branch": 2, "at": "q = (1/11, 0, 0)", "equivalent_wavevectors": 2, "frequency_cm-1": 14, "speed_km_per_s": 2.7, "lifetime_ps": 40, "percent_of_heat": 1.5}, {"branch": 2, "at": "q = (0, 1/17, 0)", "equivalent_wavevectors": 2, "frequency_cm-1": 16, "speed_km_per_s": 2.7, "lifetime_ps": 33, "percent_of_heat": 1.5}, {"branch": 3, "at": "q = (0, 0, 1/9)", "equivalent_wavevectors": 2, "frequency_cm-1": 24, "speed_km_per_s": 4.1, "lifetime_ps": 9.8, "percent_of_heat": 1.1}, {"branch": 2, "at": "q = (0, 1/17, 1/9)", "equivalent_wavevectors": 4, "frequency_cm-1": 20, "speed_km_per_s": 2.4, "lifetime_ps": 18, "percent_of_heat": 1.1}, {"branch": 2, "at": "q = (1/11, 0, −1/9)", "equivalent_wavevectors": 2, "frequency_cm-1": 19, "speed_km_per_s": 2.6, "lifetime_ps": 24, "percent_of_heat": 0.9}, {"branch": 3, "at": "q = (1/11, 0, 0)", "equivalent_wavevectors": 2, "frequency_cm-1": 25, "speed_km_per_s": 4.8, "lifetime_ps": 6.7, "percent_of_heat": 0.8}, {"branch": 2, "at": "q = (1/11, 1/17, 0)", "equivalent_wavevectors": 4, "frequency_cm-1": 22, "speed_km_per_s": 2.4, "lifetime_ps": 9.8, "percent_of_heat": 0.5}, {"branch": 1, "at": "q = (1/11, 0, 0)", "equivalent_wavevectors": 2, "frequency_cm-1": 10, "speed_km_per_s": 2.3, "lifetime_ps": 18, "percent_of_heat": 0.5}], "heat_capacity_weighted_anharmonic_linewidth_percent_of_frequency": 5.1, "cubic_forces_at_classical_thermal_displacements_percent_of_harmonic": 19, "four_phonon_percent_of_heat_carrying_phonons_scattering": 26, "tunnelling_percent_of_conductivity": 15}, "structure": {"cell": {"a": 6.176, "b": 3.613, "c": 6.457, "beta": 91.18}, "sites": [["Ag", "1a", 0, 0, 0], ["Cr", "1c", 0, 0, 0.5], ["Zr", "1h", 0.5, 0.5, 0.5], ["S", "2m", 0.319, 0, 0.2775], ["S", "2n", 0.1568, 0.5, 0.7141]], "relaxed_in": "r²SCAN", "starting_structure": "a calculated one from the Materials Project"}, "ground_state": {"method": "r²SCAN", "program": "dft", "energy_above_hull_meV_per_atom": 28, "magnetic_order": "antiferromagnetic"}, "notes_on_the_results": {"notes": ["The conductivity would be 45% higher without four-phonon scattering, and 2% lower in the relaxation-time approximation.", "Our own correction for the longest sound waves, which phono3py's mesh samples poorly, gives 4% of the conductivity.", "The grains' walls are taken to scatter every phonon. The conductivity in grains includes 0.20 W/(m K) of tunnelling, which was calculated again with the walls' scattering added to the modes' widths. The values by axis within one grain include tunnelling.", "Tunnelling isn't calculated again for the mean values without four-phonon scattering and with one isotope of each element, but is held at 0.20 W/(m K).", "By the fitted force constants, the lowest optical mode at Γ is 37 cm⁻¹, moving the atoms mostly along b, with 69% of its kinetic energy on Ag and 20% on Zr; and the lowest mode of the waves that double the cell, at q = (0, 0, 1/2), is 23 cm⁻¹, moving the atoms mostly along b, with 44% of its kinetic energy on S (24% on S1 and 21% on S2), 38% on Zr and 18% on Cr. Under 40 cm⁻¹ the fit can be off by tens of cm⁻¹, and can hide a weak instability. A mode can be low because its atoms are heavy, so these shares needn't show which atom is held most loosely.", "At 300 K its phonons are strongly damped. Heat then also shifts their frequencies, which is left out, and can change the value by a third or more.", "A separate calculation of its harmonic spectrum, by frozen waves, found no imaginary mode at its own wavevectors.", "The remaining notes are on the crystal's structure and ground state.", "Another structure of this formula, one from the Materials Project in space group Imma, lies 23 meV per atom below the crystal.", "Without a U, the gap in r²SCAN of a compound with moments on an open d shell can be several times too narrow."]}, "run_times": {"this_property": ["Drawing of randomly displaced supercells: 1 s on 4 vCPUs (AMD EPYC).", "r²SCAN single point, 104 runs (spin-polarised): from 12 s (42 atoms, 2×2×2 k-mesh) to 97 s (70 atoms, 2×2×2 k-mesh) on 16 vCPUs, summing to 50 min.", "PBEsol+U single point, 3 runs (14 atoms, spin-polarised): from 9 s (24 k-points, light settings) to 15 s (40 k-points) on 4 vCPUs (AMD EPYC), summing to 34 s.", "PBEsol+U single point, 2 runs (14 atoms, spin-polarised): 9 s (126 k-points) and 17 s (192 k-points) on 16 vCPUs.", "PBEsol+U relaxation (14 atoms, 72 k-points, spin-polarised, 6 steps): 15 s on 16 vCPUs (AMD EPYC).", "PBEsol+U search for the lowest filling of the orbitals (14 atoms, 8 k-points, spin-polarised, light settings): 11 s on 4 vCPUs (Intel Xeon).", "PBEsol+U single point with band energies, 2 runs (14 atoms, 126 k-points, spin-polarised): 14 s (bands at 30 k-points) and 22 s (bands at 159 k-points) on 16 vCPUs (AMD EPYC).", "PBEsol+U DFPT permittivity and Born charges with their ground state (14 atoms, 126 k-points, 308-point k-mesh for the density and further k-points of its own for the field's response, spin-polarised): 4.3 min on 16 vCPUs (AMD EPYC).", "phono3py and FourPhonon, phonon Boltzmann transport with three-phonon scattering and randomly sampled four-phonon processes, after a fit of force constants to given forces (7 atoms, 1,683 three-phonon q-points): 5.5 min on 16 vCPUs (Intel Xeon).", "Together these used 16 vCPU-hours."]}}